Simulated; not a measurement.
{"formula": "Na3Li(SO4)2·6H2O", "space_group": "R3c", "property": "the elastic constants, and the bulk, shear and Young's moduli", "method": {"name": "small strains, starting from the crystal as relaxed in rVV10", "program": "VASP 6.6.1", "run_in": "rVV10", "as_run": ["VASP strained the relaxed crystal, in rVV10."], "in_general": "The cell is strained slightly along each independent direction, its atoms are relaxed, and the elastic constants are read from the stresses, in the ground state's own method and magnetic order. The moduli are Hill's means for a dense polycrystal at 0 K. They say how a perfect crystal gives at first, and nothing of when it yields or breaks. Our DFT code, VASP or ABINIT gives the forces and stresses, and our own scripts fit the constants to them. Outside our DFT code they also relax the atoms, and they correct VASP's stress for its cutoff."}, "notes": ["VASP strained the relaxed crystal, in rVV10."], "values": {"bulk_modulus_in_GPa": 36, "shear_modulus_in_GPa": 16, "Young's_modulus_in_GPa": 43}, "structure": {"cell": {"a": 8.4, "c": 30.077}, "sites": [["Na", "18b", 0.0293, 0.2619, 0], ["Li", "6a", 0, 0, 0.2614], ["H", "18b", 0.0024, 0.3266, 0.8745], ["H", "18b", 0.037, 0.4382, 0.4594], ["H", "18b", 0.1006, 0.3408, 0.4248], ["H", "18b", 0.1496, 0.4567, 0.2399], ["S", "6a", 0, 0, 0.1494], ["S", "6a", 0, 0, 0.3983], ["O", "6a", 0, 0, 0.1983], ["O", "6a", 0, 0, 0.4482], ["O", "18b", 0.0642, 0.1918, 0.3812], ["O", "18b", 0.1215, 0.4273, 0.208], ["O", "18b", 0.1446, 0.4285, 0.4501], ["O", "18b", 0.1836, 0.4842, 0.2983]], "relaxed_in": "rVV10", "starting_structure": "a calculated one from the Open Quantum Materials Database"}, "notes_on_the_results": {"notes": ["Elastic constants in GPa (atoms relaxed under strains of about 1%, x along a and y in the plane of a and b): C₁₁ = 59.6, C₁₂ = 24.4, C₁₃ = 23.4, C₃₃ = 60.4, C₄₄ = 14.8, C₁₄ = −2.8.", "A polycrystal, by Hill's mean: bulk modulus 35.7 GPa, shear modulus 16.4 GPa, Young's modulus 42.7 GPa, Poisson's ratio 0.30."]}, "run_times": {"this_calculation": ["The learned potential PET-OMat, finite-difference Hessian to precondition DFT's relaxation, 5 runs (64 atoms): 24 to 55 s each on 4 vCPUs, summing to 4.0 min.", "VASP, rVV10 relaxation in a fixed cell for the elastic constants, 5 runs (64 atoms, 36 k-points): from 4.7 min (2 steps) to 31 min (6 steps) on 32 vCPUs (AMD EPYC), summing to 97 min.", "Together these used 52 vCPU-hours."]}}